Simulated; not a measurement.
{"formula": "Sr2Pd4Ga3Ge", "space_group": "P-4m2", "property": "electric field gradients and quadrupole couplings", "method": {"name": "r²SCAN", "program": "our DFT code", "known_error": "In our tests on 74 crystals, 83 quadrupole couplings of various elements lay typically 10% from the measured ones, and within 25% four times in five, though small ones can be far off."}, "notes": ["The gradients are for atoms at rest. Vzz is the tensor's principal value of largest size. A coupling is the size of eQVzz/h, for the isotope's tabulated quadrupole moment Q (Stone, IAEA, INDC(NDS)-0833, 2021). A site's number counts its element's sites in the structure's order."], "caution": "Some of these results are doubtful; see the notes after them.", "values": {"sites": {"Sr": {"Vzz_1e21_V_per_m2": 0.5, "asymmetry": 0.97, "isotope": "87Sr", "quadrupole_coupling_size_MHz": 3.67, "highest_NQR_line_MHz": 0.562}, "Pd1": {"Vzz_1e21_V_per_m2": 8.17, "asymmetry": 0.0, "isotope": "105Pd", "quadrupole_coupling_size_MHz": 130, "highest_NQR_line_MHz": 39.1}, "Pd2": {"Vzz_1e21_V_per_m2": 8.23, "asymmetry": 0.0, "isotope": "105Pd", "quadrupole_coupling_size_MHz": 131, "highest_NQR_line_MHz": 39.4}, "Pd3": {"Vzz_1e21_V_per_m2": 4.26, "asymmetry": 0.1, "isotope": "105Pd", "quadrupole_coupling_size_MHz": 68.0, "highest_NQR_line_MHz": 20.3}, "Ga1": {"Vzz_1e21_V_per_m2": -1.6, "asymmetry": 0.0, "Vzz_axis": "along c", "isotope": "69Ga", "quadrupole_coupling_size_MHz": 6.6, "highest_NQR_line_MHz": 3.3}, "Ga2": {"Vzz_1e21_V_per_m2": -2.75, "asymmetry": 0.08, "Vzz_axis": "along c (towards a neighbouring Pd)", "isotope": "69Ga", "quadrupole_coupling_size_MHz": 11.4, "highest_NQR_line_MHz": 5.69}, "Ge": {"Vzz_1e21_V_per_m2": -6.09, "asymmetry": 0.0, "isotope": "73Ge", "quadrupole_coupling_size_MHz": 28.9, "highest_NQR_line_MHz": 4.81}}}, "structure": {"cell": {"a": 4.464, "c": 9.989}, "sites": [["Sr", "2g", 0, 0.5, 0.2485], ["Pd", "1a", 0, 0, 0], ["Pd", "1b", 0.5, 0.5, 0], ["Pd", "2g", 0, 0.5, 0.6256], ["Ga", "1c", 0.5, 0.5, 0.5], ["Ga", "2g", 0, 0.5, 0.8802], ["Ge", "1d", 0, 0, 0.5]], "relaxed_in": "r²SCAN", "starting_structure": "a calculated one from the Alexandria database"}, "ground_state": {"method": "r²SCAN", "program": "our DFT code", "energy_above_hull_meV_per_atom": 44, "magnetic_order": "none"}, "notes_on_the_results": {"notes": ["By Löwdin's projections, Ga1's p orbital along the axis of Vzz holds 0.75 electrons, and the two across it 0.66 each on average; Ga2's p orbital along the axis of Vzz holds 0.78 electrons, and the two across it 0.71 each on average. These counts move charge from anions to cations, so they compare only between sites with like neighbours, and to about 0.03 electron. In our tests an imbalance of under 0.2 electron followed the gradient poorly.", "The gradient at Pd1, Pd2 and Pd3 is what is left of large parts that cancel. In our repeats of gradients over 0.3 × 10²¹ V/m² that passed our other checks, our DFT code's and VASP's sizes differed by over a quarter at 3 of 36 sites of Pd and 12 of 55 of Pt.", "At Sr, Pd1, Pd2, Pd3 and Ge, a coarser mesh of k-points may change the gradient by up to a quarter, or by 0.04 × 10²¹ V/m² where it is small.", "Where the asymmetry is near 1, Vzz's sign and axis say little."]}, "run_times": {"this_property": ["Our DFT code, r²SCAN single point with electric field gradients, 2 runs (10 atoms): 19 s (968 k-points) and 35 s (1,944 k-points) on 16 vCPUs (AMD EPYC).", "Our DFT code, r²SCAN single point (10 atoms, 432 k-points): 51 s on 4 vCPUs (AMD EPYC).", "Together these used 18 vCPU-minutes."]}}